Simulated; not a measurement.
{"title": "A matched pair for the selective deposition of Mo: Mo(CO)₆, with NMe₃ as the inhibitor, on Mo(110) and on Si₃N₄", "precursor": "Mo(CO)₆ [hexacarbonylmolybdenum]", "inhibitor": "NMe₃ [trimethylamine]", "co-reactant": "H₂ [hydrogen]", "series": ["Selective deposition: Mo(CO)₆ [hexacarbonylmolybdenum], after each inhibitor, on two surfaces. The first is bare Mo(110), and the second is amorphous Si₃N₄ with 4.3 NH₂ and 4.3 NH per nm²"], "method": "Plane-wave PAW DFT, on periodic slabs. Learned potentials quenched any glass and proposed the poses and paths, and r²SCAN+rVV10 refined the lowest, so it gives the structures, bond lengths and charges. The other functionals' energies are single points on those structures, with hybrids only where the slab has a gap. A lower pose or path may exist, and only a few sorts of first reaction were searched. On a layer those were up to three sorts at what is left of the surface, and one attack on the inhibitor.", "known_errors": "Such calculations failed our test of whether they predict a measured selectivity. A kinetic rule, which we fixed beforehand, turned their energies into a call of growth on one surface, on the other, or with no selectivity. It was right for 22 of 50 published cases (44%), where always saying “no selectivity” is right for 25. Of the 25 selective cases it got 6 and had 3 backwards, and it called 9 of the other 25 selective. Where all the functionals agreed it was right for 19 of 38. On 24 further cases it got 11, as does that same guess. This tests the slabs, the energies and that rule together, and says nothing of any one energy's accuracy. The simpler comparisons of rates that are given here weren't tested themselves, and neither they nor the methods' agreement should be read as a forecast of whether or where a film grows. Each surface is one small, ideal patch, which is taken to stay as it is. A rate is that of the most reactive site that was found, however scarce, so a face with few such sites can seem as reactive as one with many. Steps, grain boundaries, dirt, later reactions, the precursor's decomposition in the gas and the growth of nuclei are left out, so a ratio of first steps' rates isn't a film's selectivity. This method's transition states missed our check against measurements: r²SCAN+rVV10 put 18 of 19, mostly of small molecules on silicon and metals, lower against the gas than experiments do, and was off by 0.38 eV on average (76% of their mean size, or 3.7 decades in a rate at 250 °C), and rev-vdW-DF2 by 0.30 eV (59%). A second check judged r²SCAN+rVV10's mean errors by pass marks that we fixed beforehand. Its measurements are mostly of small molecules, and its desorptions mostly of weakly bound ones, near 200 K. The 55 free-energy barriers to desorption from metals were 22% off, mostly too high, which passes, but is no better than guessing one value for all (rev-vdW-DF2 was 30% off, mostly too low, and misses). Without Au and Ag r²SCAN+rVV10's error is 32%, which would miss. The 31 on bare oxides and graphite were 18% off, which passes (rev-vdW-DF2 was 29% off, and misses). The 20 prefactors of desorption were 1.5 decades off, mostly too high, which only just passes, but is no better than guessing one value for all. The 16 free-energy barriers to a first reaction on metals were 26% off, mostly too low, which misses (rev-vdW-DF2 was 26% off, mostly too low, and misses). The 14 free-energy barriers to a layer's decomposition on metals were 51% off, mostly too high, which misses, and is no better than guessing one value for all (rev-vdW-DF2 was 50% off, and misses). The worst was four times too high, in a perfect layer that left its fragments no free site, and 3 more layers gave no value. The 10 chances that a precursor reacts at a collision were 4.2 decades off, too high in 8, which misses, and is no better than guessing one value for all (rev-vdW-DF2 was 4.0 decades off, too high in 8, and misses). About half of those references are our estimates from the dose that saturates a face, whereas the calculation is for its best site. The 12 chances that H₂ or CH₄ reacts at a collision with a metal were 1.6 decades off, too high in 12, which passes (rev-vdW-DF2 was 1.0 decades off, too high in 10, and passes). The 43 full layers' densities were 27% off, which misses. On metals the outcome was right for 42 of 43 molecules that react on heating, and 18 of 27 that leave whole, which misses. Another 5 of its slowest cases hadn't ended. No rate was checked for a precursor of Mo, Ru or Hf, on a native oxide, or for any precursor on a layer. The Si₃N₄ slab isn't in its lowest form. The values here count from the slab as it was prepared, unless they say otherwise.", "definitions": "Energies are electronic ones, in eV, with no zero-point term. A binding energy, a top and a reaction energy count from the surface and the molecule apart, and are negative where they lie lower. A reaction's top is its highest saddle, or what stands in for one, and its products may lie higher still. Its barrier is that top above the whole molecule's bound state, as it's given. No barrier was searched between that state and the gas or a path's start, so the desorption barrier is taken as the binding's size. A reaction's values are those of the site where its path was followed, and its product may lie lower at another. A table of the fastest reaction's rates takes each method's own fastest at each temperature. But on a layer each reaction's way in from the gas was followed too, and gives the top where it's the harder step. A layer's loss counts from the intact layer, with any co-reactant apart. It's that of one of the better-held molecules, so a weaker one may go sooner, and the last ones later. A method that has no value for it is given r²SCAN+rVV10's in the fates. Those and the uptakes are a freshly dosed layer's, before any co-reactant. A star marks what is bound to the surface, and ·H a molecule or ligand that has taken up a hydrogen.", "rates": {"about": "Rates are by transition-state theory, from each named method's energies on r²SCAN+rVV10's structures, with a value for each temperature. The spread is the range of the methods' logarithms. rev-vdW-DF2 and optB88-vdW are close kin, so their agreement shows little. Gases are ideal, with their translation, rigid rotation, symmetry number and spin. Calculated vibrations are r²SCAN+rVV10's harmonic ones, of the whole molecule and of the surface's light atoms that it engages. A small imaginary one counts as real, and any under 50 cm⁻¹ is raised to that. Estimated vibrations come from a rule of ours, which turns a gas's rigid motions into soft vibrations and is fitted to calculated ones, so their prefactors are only typical ones. On 919 calculated states, most of them outside that fit, it misses the free energy's thermal part by 12% on average (about 13-fold in a rate at 280 °C), and by far more with bulky ligands, so it's shifted to match a like calculated state where there is one. For a bulky precursor that is bonded or reacting on an insulator's layer, that shift instead comes from fits of ours to how tightly its structure is held, made on about 4,000 calculated states. With each face left out in turn, they miss those states' thermal part by 5% on average (about threefold in a rate at 250 °C). They're less sure in the most crowded states, and at a top that is no saddle. On a conductor's layer the same fits are used, and are less sure, since they were made on insulators. They're corrected there by half of their mean miss on the clean face, for that precursor or else for others. Every site is taken to cover 0.2 nm², to match the calculated one, to ignore its neighbours and to trap each molecule that strikes it while it's empty. Desorption follows from that by detailed balance. “At once” marks a constant over kT/h, about 10¹³ s⁻¹, where this theory fails and no spread is given. A reaction's rate is how fast an unreacted site is converted for good, if that were its only reaction. A product can fall back until its by-product leaves, or until a further step uses it up, which is assumed to take a second. Only the time that a site spends unreacted is counted, unless a reaction's note says otherwise, so a rate can exceed that step's. A layer's group that leaves as a molecule counts as lost only once it's in the gas. An H atom that splits off an arriving molecule on a metal is assumed not to return. The rate includes the wait for a molecule, so it can't exceed the collisions, and methods that all reach that limit may still differ on the barrier. Tunnelling, other conformers and a weakly bound molecule's free gliding are left out, so the spread isn't the whole error. These are single steps on an ideal face, and not rates of growth.", "celsius": [150, 250, 350], "pressures_Pa": {"precursor": 10, "inhibitor": 100, "co-reactant": 100}}, "surfaces": {"Mo(110)": {"is": "bare Mo(110)", "work_function_eV": {"r²SCAN+rVV10": 4.74}}, "Si₃N₄": {"is": "amorphous Si₃N₄ with 4.3 NH₂ and 4.3 NH per nm²", "note": "This is one patch of 1.2 nm² of one glass, whose sites differ from each other and from other patches'. Its top has tetrahedra that share an edge, which may be unusually reactive.", "slab's_band_edges_from_the_vacuum_eV": {"r²SCAN+rVV10": {"highest_filled": -4.53, "lowest_empty": -0.76}, "HSE06-D3(BJ)": {"highest_filled": -5.15, "lowest_empty": -0.75}}}}, "precursor_on_the_clean_surfaces": {"Mo(110)": {"cell": "1.12 nm², 64 atoms before the gas, 3×3 k-points and 540 eV", "doubts": ["Some of these results are doubtful; see the notes after them."], "whole_molecule": {"held_by": "9 bonds between its C and the face's Mo, 4 bonds between its Mo and the face's Mo and 5 bonds between its O and the face's Mo", "shortest_distances_Å": {"its C to the face's Mo": 2.02, "its Mo to the face's Mo": 2.69, "its O to the face's Mo": 2.12}, "its_most_stretched_bond": "Mo–C, by 22%", "bader_charge_of_the_bound_molecule_e": -3.18, "binding_energy_eV": {"r²SCAN+rVV10": -5.35, "rev-vdW-DF2": -4.77, "optB88-vdW": -4.51, "spread": "0.84 eV (16%)"}, "vibrations": "calculated", "desorption": {"log10_prefactor_per_second_at_250_C": 20.0, "log10_rate_constant_per_second": {"r²SCAN+rVV10": [-44.3, -32.0, -23.7], "rev-vdW-DF2": [-37.4, -26.4, -19.0], "optB88-vdW": [-34.3, -23.9, -16.9], "spread": [10.0, 8.1, 6.8]}}}, "fastest_reaction_by_r²SCAN+rVV10_at_250_C": {"equation": "Mo(CO)₆ → Mo(CO)₅* + CO*", "doubts": ["Some of these results are doubtful; see the notes after them."], "sort": "scission of its Mo–CO bond", "lengths_at_its_top_Å": {"Mo–C, parting": 2.7}, "bader_charge_of_the_gas's_atoms_at_its_end_e": -3.06, "reaction_energy_eV": {"r²SCAN+rVV10": -5.92, "rev-vdW-DF2": -5.3, "optB88-vdW": -5.03, "spread": "0.89 eV (15%)"}, "vibrations": "calculated", "log10_prefactor_per_second_at_250_C": 12.5, "notes_on_the_results": {"doubts": ["One of its bonds parts where no saddle was located, so its saddle is that of another stage.", "Its reaction energy is that of a lower form of the product, to which no way was calculated."]}}, "notes_on_the_results": {"doubts": ["The bound molecule has a bond far longer than in the gas (Mo–C, by 22%), so it's only loosely called whole."]}}, "Si₃N₄": {"whole_molecule": {"held_by": "1 hydrogen bond between its O and the face's H", "shortest_distances_Å": {"its O to the face's H": 2.25}, "bader_charge_of_the_bound_molecule_e": -0.04, "binding_energy_eV": {"r²SCAN+rVV10": -0.55, "rev-vdW-DF2": -0.41, "optB88-vdW": -0.62, "HSE06-D3(BJ)": -0.67, "ωB97M-V": -0.6, "spread": "0.26 eV (47%)"}, "vibrations": "calculated", "desorption": {"log10_prefactor_per_second_at_250_C": 16.8, "log10_rate_constant_per_second": {"r²SCAN+rVV10": [11.6, 12.6, "at once"], "rev-vdW-DF2": ["at once", "at once", "at once"], "optB88-vdW": [10.7, 11.9, 12.7], "HSE06-D3(BJ)": [10.1, 11.4, 12.3], "ωB97M-V": [10.9, 12.1, 12.8]}}}, "fastest_reaction_by_r²SCAN+rVV10_at_250_C": {"equation": "Mo(CO)₆ → Mo(CO)₅* + CO", "sort": "loss of its CO to the gas", "lengths_at_its_top_Å": {"Mo–C, parting": 2.66, "Mo–N, forming": 2.89}, "reaction_energy_with_the_by_product_in_the_gas_eV": {"r²SCAN+rVV10": -0.04, "rev-vdW-DF2": 0.04, "optB88-vdW": -0.15, "HSE06-D3(BJ)": -0.2, "ωB97M-V": -0.19, "spread": "0.24 eV"}, "desorption_barrier_of_the_by_product_eV": {"r²SCAN+rVV10": 0.32, "rev-vdW-DF2": 0.29, "optB88-vdW": 0.37, "HSE06-D3(BJ)": 0.35, "ωB97M-V": 0.32, "spread": "0.08 eV (25%)"}, "vibrations": "calculated", "log10_prefactor_per_second_at_250_C": 12.6}, "other_reactions": [{"equation": "Mo(CO)₆ → MoC₆O₆(NH₂)*, with what it took from the face in brackets", "doubts": ["Some of these results are doubtful; see the notes after them."], "r²SCAN+rVV10": {"reaction_energy_eV": -0.6}, "notes_on_the_results": {"doubts": ["Its reaction energy is that of a lower form of the product, to which no way was calculated."]}}]}}, "inhibitor_on_the_clean_surfaces": {"Mo(110)": {"cell": "1.12 nm², 64 atoms before the gas, 3×3 k-points and 510 eV", "whole_molecule": {"held_by": "1 bond between its N and the face's Mo", "shortest_distances_Å": {"its N to the face's Mo": 2.4}, "bader_charge_of_the_bound_molecule_e": -0.03, "binding_energy_eV": {"r²SCAN+rVV10": -1.35, "rev-vdW-DF2": -1.18, "optB88-vdW": -1.23, "spread": "0.17 eV (13%)"}, "vibrations": "calculated", "desorption": {"log10_prefactor_per_second_at_250_C": 16.7, "log10_rate_constant_per_second": {"r²SCAN+rVV10": [1.9, 4.7, 6.6], "rev-vdW-DF2": [3.9, 6.4, 8.0], "optB88-vdW": [3.2, 5.8, 7.6], "spread": [2.0, 1.7, 1.4]}}}, "fastest_reaction_by_r²SCAN+rVV10_at_250_C": {"equation": "NMe₃ → C₃H₈N* + H*, by C–H scission", "sort": "scission of one of its C–H bonds", "lengths_at_its_top_Å": {"C–H, parting": 1.49}, "bader_charge_of_the_gas's_atoms_at_its_end_e": -0.97, "vibrations": "calculated", "log10_prefactor_per_second_at_250_C": 12.5}}, "Si₃N₄": {"whole_molecule": {"held_by": "1 hydrogen bond between its N and the face's H", "shortest_distances_Å": {"its N to the face's H": 2.1}, "bader_charge_of_the_bound_molecule_e": 0.0, "binding_energy_eV": {"r²SCAN+rVV10": -0.56, "rev-vdW-DF2": -0.52, "optB88-vdW": -0.65, "HSE06-D3(BJ)": -0.62, "ωB97M-V": -0.6, "spread": "0.13 eV (23%)"}, "vibrations": "calculated", "desorption": {"log10_prefactor_per_second_at_250_C": 15.8, "log10_rate_constant_per_second": {"r²SCAN+rVV10": [10.4, 11.4, 12.1], "rev-vdW-DF2": [10.9, 11.9, 12.5], "optB88-vdW": [9.3, 10.6, 11.4], "HSE06-D3(BJ)": [9.8, 10.9, 11.7], "ωB97M-V": [10.0, 11.1, 11.9], "spread": [1.6, 1.3, 1.1]}}}, "fastest_reaction_by_r²SCAN+rVV10_at_250_C": {"equation": "NMe₃ → C₃H₉N*, with new covalent bonds, with further changes of bonds", "doubts": ["Some of these results are doubtful; see the notes after them."], "sort": "a reaction in which the face's N–Si bond parts", "lengths_at_its_top_Å": {"N–Si, parting": 2.61, "N–Si, forming": 2.3}, "bader_charge_of_the_gas's_atoms_at_its_end_e": 0.01, "vibrations": "calculated", "log10_prefactor_per_second_at_250_C": 11.2, "notes_on_the_results": {"doubts": ["By r²SCAN+rVV10 at 250 °C its product mostly falls back, so its rate rests on the assumed further step, and would be higher if that is quicker.", "Bonds other than its own changed too, and the energies include that."]}}}}, "inhibitor_layers": {"Mo(110)": {"form": "a layer of C₃H₈N from NMe₃, held by N–Mo and C–Mo bonds (NMe₃ → C₃H₈N* + ½ H₂)", "doubts": ["Some of these results are doubtful; see the notes after them."], "molecules_in_the_cell": 5, "molecules_per_nm2": 3.3, "height_Å": 4.1, "bonds_to_the_face": {"C–Mo": {"for_each_molecule": 2.8, "mean_Å": 2.38}, "N–Mo": {"for_each_molecule": 1.0, "mean_Å": 2.33}}, "share_of_the_face_hidden_from_above": 0.81, "widest_opening_from_above_Å": 2.5, "widest_opening_with_one_missing_Å": 3.2, "energy_of_adding_the_first_eV": {"r²SCAN+rVV10": -1.44, "rev-vdW-DF2": -1.29, "optB88-vdW": -1.25, "spread": "0.19 eV (13%)"}, "loss_by_H₂": {"equation": "C₃H₈N* + H₂ → NMe₃ + H*", "doubts": ["Some of these results are doubtful; see the notes after them."], "reaction_energy_with_the_by_product_in_the_gas_eV": {"r²SCAN+rVV10": 0.08, "rev-vdW-DF2": 0.05, "optB88-vdW": 0.12, "spread": "0.07 eV"}, "vibrations": "calculated", "log10_rate_per_molecule_per_second": {"r²SCAN+rVV10": [-6.9, -3.0, -0.4], "rev-vdW-DF2": [-5.6, -1.9, 0.5], "optB88-vdW": [-6.1, -2.3, 0.2], "spread": [1.3, 1.1, 0.9]}, "notes_on_the_results": {"doubts": ["Its path passes through a minimum at -1.58 eV in r²SCAN+rVV10, and its rate includes the wait there, with another state's vibrations standing in for that minimum's.", "Its saddle is very loose, or another motion's.", "The layer is crowded, in that its weakest molecule gains 0.7 eV less than a lone one in r²SCAN+rVV10. Any one molecule's loss can relieve that, so a fast loss may only thin the layer."]}}, "notes_on_the_results": {"doubts": ["The program warned of the cell with 3 molecules (density in vacuum).", "The program warned of the cell with 4 molecules (density in vacuum).", "The program warned of the cell with 5 molecules (density in vacuum).", "The program warned of the cell with 6 molecules (density in vacuum).", "The program warned of the layer with a hole (density in vacuum)."]}}, "Si₃N₄": {"no_layer": "No layer was built, since by r²SCAN+rVV10 the whole molecule leaves within a second even at 100 °C, and no reaction that was found would leave a lasting product within an hour at 1 kPa and up to 400 °C."}}, "precursor_on_a_full_layer": {"Mo(110)": {"cell": "1.54 nm², with 148 atoms in the slab and its layer, 2×2 k-points and a cutoff of 540 eV", "not_searched": ["No attack on the inhibitor was searched, since none of the usual sorts suits it and this precursor."], "whole_molecule": {"held_by": "no bond or hydrogen bond, going by distances", "shortest_distances_Å": {"its O to an inhibitor's H": 2.57}, "height_of_its_Mo_above_the_undisturbed_layer's_highest_heavy_atom_Å": 3.0, "bader_charge_of_the_bound_molecule_e": -0.21, "binding_energy_eV": {"r²SCAN+rVV10": -0.51, "rev-vdW-DF2": -0.44, "optB88-vdW": -0.67, "spread": "0.23 eV (45%)"}, "vibrations": "estimated", "desorption": {"log10_prefactor_per_second_at_250_C": 16.4, "log10_rate_constant_per_second": {"r²SCAN+rVV10": [11.7, 12.6, "at once"], "rev-vdW-DF2": [12.5, "at once", "at once"], "optB88-vdW": [9.7, 11.0, 11.9], "spread": [2.8, null, null]}}}, "notes_on_the_results": {"doubts": ["The whole precursor binds more strongly once it has entered between the inhibitors, which is listed as a reaction."]}}}, "precursor_on_a_layer_with_one_molecule_missing": {"Mo(110)": {"cell": "1.54 nm², with 136 atoms in the slab and its layer, 2×2 k-points and a cutoff of 540 eV", "not_searched": ["No further reaction was searched, since in the learned potential the precursor reacts freely with the face itself."], "whole_molecule": {"held_by": "bonding of its O to the face's Mo", "shortest_distances_Å": {"its O to the face's Mo": 2.22}, "height_of_its_Mo_above_the_undisturbed_layer's_highest_heavy_atom_Å": 2.1, "bader_charge_of_the_bound_molecule_e": -0.37, "binding_energy_eV": {"r²SCAN+rVV10": -0.68, "rev-vdW-DF2": -0.55, "optB88-vdW": -0.79, "spread": "0.24 eV (35%)"}, "vibrations": "estimated", "desorption": {"log10_prefactor_per_second_at_250_C": 16.9, "log10_rate_constant_per_second": {"r²SCAN+rVV10": [9.1, 10.6, 11.6], "rev-vdW-DF2": [10.6, 11.9, 12.6], "optB88-vdW": [7.8, 10.7]}}}}}, "comparison": {"about": "These are calculated steps on ideal slabs, and no forecast of whether or where a film grows, even where the methods agree. A rule that we built on such steps called 22 of 50 published cases of selective deposition rightly (44%), where always saying “no selectivity” gets 25. What follows comes from the same states as the rates above. The precursor's uptake is how often an empty site gains it for at least a second. Where the bound molecule stays that long, every collision is assumed to count, less any that a calculated saddle before that state turns back. Otherwise it's the collisions times the chance of its likeliest reaction that leaves its central atom there. It has a range where a product can fall back or carry that atom off, or where the whole molecule, if it ignored its neighbours, would fill most sites but leaves within a second, as the further step that uses that state up takes a second or no time. Where r²SCAN+rVV10 has a by-product leave within that second, its calculated exit is the further step, and gives no range. By our own criterion the inhibitor stays where a lone molecule takes the layer's form within 100 s at 100 Pa, and then can't return to the gas within a second. A form that loses an H to a metal, or an acidic one to a bare metallic nitride's N or a metal's adsorbed O (whose hop to the metal is assumed), stays instead unless it's over 0.2 eV uphill in free energy, with that H adsorbed or gone as H₂ at 0.1 Pa, and always where we lack the H's energy. The layer is then taken to be complete, unless heat removes one of its molecules, or takes one over the top of a scission on a metal (other than a β hydrogen's), within a second, which may only thin it, and the precursor then has no rate. Nor has it where a form that wouldn't last crosses such a top, or loses one of two fragments other than H, sooner than it returns to the gas. Otherwise, where no form stays the surface is taken to be clean, though a few molecules may still break there, and where only another form does, whose layer wasn't calculated, the precursor has no rate. A layer is full by our own cut-off on what a further molecule gains, and a missing molecule's site is as it was before the inhibitor came. Further bonds, cross-links and reactions of a molecule's leftover ligands are left out, and only a few sorts of loss were searched. A form that has given off a by-product is assumed not to return, though on a hydroxylated oxide it might, by taking a neighbouring OH's proton.", "the_inhibitor's_fate": {"Mo(110)": {"note": "These leave out its decomposition, which has no calculated rate.", "r²SCAN+rVV10": ["stays unless it decomposes", "stays unless it decomposes", "stays unless it decomposes"], "rev-vdW-DF2": ["stays unless it decomposes", "stays unless it decomposes", "stays unless it decomposes"], "optB88-vdW": ["stays unless it decomposes", "stays unless it decomposes", "stays unless it decomposes"]}, "Si₃N₄": {"r²SCAN+rVV10": ["reacts too slowly to stay", "doesn't stay", "doesn't stay"], "rev-vdW-DF2": ["reacts too slowly to stay", "doesn't stay", "doesn't stay"], "optB88-vdW": ["reacts too slowly to stay", "doesn't stay", "doesn't stay"], "HSE06-D3(BJ)": ["doesn't stay", "doesn't stay", "doesn't stay"], "ωB97M-V": ["doesn't stay", "doesn't stay", "doesn't stay"]}}, "log10_of_the_precursor's_uptake_on_Mo(110)_over_that_on_Si₃N₄": {"without the inhibitor": {"r²SCAN+rVV10": [11.8, 10.3, 9.3], "rev-vdW-DF2": [13.2, 11.5, 10.3], "optB88-vdW": [10.4, 9.2, 8.4], "spread": [2.8, 2.3, 1.9]}}, "at_250_C": {"the inhibitor": "By r²SCAN+rVV10, on Mo(110) the inhibitor stays unless it decomposes, and on Si₃N₄ it doesn't stay. On Mo(110) no rate is given for the layer's loss by heat. The film's own surface is like Mo(110), so in this model further doses of the inhibitor would fare on the film as they do there.", "without the inhibitor": "By r²SCAN+rVV10, on Mo(110) the precursor binds by 5.4 eV and stays, and is assumed to be taken up at every collision, which is an upper limit, as any barrier on its way in is left out. On Mo(110) its bound state already has a bond far longer than in the gas, and so is partly reacted. On Si₃N₄ the precursor is taken up by reacting (Mo(CO)₆ → Mo(CO)₅* + CO), at about 10^-6 s⁻¹. Its calculated uptake is at least tenfold faster on Mo(110) by all 3 methods."}}, "run_times": {"about": "Measured hours of all the calculations that this pair draws on, most of which other records share. A card is a GPU.", "programs": ["dft", "dft", "PET-MAD-S 1.6.0", "dft-python", "simple-dftd3 1.7"], "r²SCAN+rVV10": {"core_hours": 971.49}, "rev-vdW-DF2": {"core_hours": 145.6}, "optB88-vdW": {"core_hours": 139.15}, "HSE06-D3(BJ)": {"core_hours": 0.12, "card_hours": 0.06}, "ωB97M-V": {"core_hours": 0.28, "card_hours": 0.11}, "searches, and other runs": {"core_hours": 275.83, "card_hours": 0.14}}}